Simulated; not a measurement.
{"formula": "Ba6AsP3", "space_group": "R3", "property": "orbital make-up of the electronic states", "method": {"name": "r²SCAN+rVV10, with Löwdin's projections of the states", "program": "our DFT code", "known_error": "In our tests on 61 crystals, our DFT code and VASP agreed within 0.05 eV on a centre and 1 point on a share nine times in ten, but another choice of orbitals often changes a share by 10 to 60% of itself, and typically moves a centre by 0.1 eV, or by 0.3 for an early metal's d and 0.7 for a metal's p."}, "notes": ["Our DFT code projects the states on free atoms' orbitals, made orthogonal by Löwdin's method, and our own script averages over energy, so counts and shares are approximate.", "A shell's centre is the mean energy of the middle 80% of its filled states, over all its element's atoms, and its marks are the means around their 10% and 90% points. Its count includes its share of the bonds, so a formally empty shell has one too.", "Energies are from the valence-band top, and states are counted down to −17 eV. A shell may have gaps between its marks, so its centre is a mean and needn't be a level. Weight in a distant band can pull a mark far out, and the centre too.", "The shares of the highest filled and the lowest empty state are means over any states that are degenerate with them. Those within 0.3 eV can differ, since a flatter band nearby can outweigh that state.", "The empty d shell of Ba is projected on for the shares, and not for the counts.", "The d shell of Ba is wide enough to take in part of the neighbours' states, so its weight in the filled states can be too high.", "These states are calculated without spin–orbit coupling, which would split Ba 5p."], "caution": "Some of these results are doubtful; see the notes after them.", "structure": {"cell": {"a": 8.194, "c": 21.343}, "sites": [["Ba", "9b", 0.0035, 0.7058, 0], ["Ba", "9b", 0.0102, 0.2955, 0.5011], ["As", "3a", 0, 0, 0.1093], ["P", "3a", 0, 0, 0.396], ["P", "3a", 0, 0, 0.6068], ["P", "3a", 0, 0, 0.8975]], "relaxed_in": "r²SCAN+rVV10", "starting_structure": "a calculated one from the Alexandria database"}, "values": {"filled_shells": {"Ba 5p": {"electrons_per_atom": 6.0, "centre_eV": -12.92, "lower_mark_eV": -13.2, "upper_mark_eV": -12.6}, "As 4s": {"electrons_per_atom": 1.8, "centre_eV": -8.57, "lower_mark_eV": -9.7, "upper_mark_eV": -8.4}, "As 4p": {"electrons_per_atom": 5.0, "centre_eV": -0.58, "lower_mark_eV": -1.3, "upper_mark_eV": -0.2}, "P 3p": {"electrons_per_atom": 5.0, "centre_eV": -0.63, "lower_mark_eV": -1.3, "upper_mark_eV": -0.2}}, "shares_within_0.3_eV_of_the_valence_band_top_percent": {"P 3p": 56, "As 4p": 20, "Ba 5d": 19, "the rest": 6}, "shares_within_0.3_eV_of_the_conduction_band_bottom_percent": {"Ba 5d": 29, "P 3p": 7, "As 4s": 3, "As 4p": 3, "the rest": 58}, "shares_of_the_highest_filled_state_percent": {"P 3p": 62, "As 4p": 19, "Ba 5d": 14, "the rest": 6}, "shares_of_the_lowest_empty_state_percent": {"Ba 5d": 25, "P 3p": 4, "As 4s": 4, "As 4p": 1, "the rest": 66}}, "ground_state": {"method": "r²SCAN+rVV10", "program": "our DFT code", "energy_above_hull_meV_per_atom": 70, "magnetic_order": "none"}, "notes_on_the_results": {"notes": ["The highest energy at which Ba 5p holds most of the states is −12.63 eV, and the next band begins 3.90 eV above that.", "The rest of the states lies in shells that aren't named, such as most elements' outer s, or in no orbital, as between the atoms. At the conduction-band bottom it is so large that the named shells are a poor description. Most metals' empty p shells aren't projected on, so their neighbours' counts and shares take in part of that weight.", "The remaining notes are on the crystal's structure and ground state.", "At its size, the gap in r²SCAN+rVV10 is typically 20 to 40% too narrow, by our tests, and can be under half the real one."]}, "run_times": {"this_property": ["Our DFT code, r²SCAN+rVV10 single point with density of states, 2 runs (10 atoms, 4×4×4 k-mesh, 9×9×9 k-mesh for the density of states): 43 to 58 s each on 16 vCPUs (AMD EPYC).", "Of these, the runs added for the analysis of the shells (methods run: r²SCAN+rVV10) used 11 vCPU-minutes.", "Of these, the runs added for the analysis of the band edges (methods run: r²SCAN+rVV10) used 15 vCPU-minutes.", "A calculation may also rest on runs that weren't added for it."]}}